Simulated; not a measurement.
{"formula": "Sr2CoRhSi2", "space_group": "P-4m2", "property": "one free layer's structure and bands, and the energy to peel it off the crystal", "method": {"name": "r²SCAN+rVV10", "program": "dft", "known_error": "In our tests its exfoliation energies lay within the wide scatter of measurements for three crystals and 35% under the one measurement for a fourth, and of gapless layers only graphene has been compared, whose work function it put 0.3 eV too low."}, "notes": ["The layer's values leave out spin–orbit coupling.", "The layer was relaxed with about 14 Å of vacuum between its images, keeping its symmetry, and wasn't tested for distortions or unstable vibrations. Its cell is converged to about 0.3% by its stress, with any steps made between relaxations in fixed cells.", "The space group and the ground state are the bulk crystal's, as are the sizes of the errors in the later notes, though their warnings about the method hold for the layer too.", "The remaining notes are on the crystal's structure and ground state.", "r²SCAN puts the magnetic metals Cr, Fe and Co too low in energy beside many of their compounds, so one that has been made can seem unstable, most of all where that element is among its competing phases."], "caution": "Some of these results are doubtful; see the notes after them.", "values": {"exfoliation_energy_meV_per_Å2": 54.7, "exfoliation_energy_meV_per_atom": 144, "layer_band_gap_eV": 0.0, "layer_states_at_fermi_level_per_eV_per_atom": 0.83, "layer_work_function_eV": 2.8, "layer_magnetic_order": "none", "layer_thickness_between_outermost_nuclei_Å": 5.3, "layer_strain_when_freed_percent": 0.0, "layer_spacing_in_the_crystal_Å": 8.91, "shortest_contact_between_layers_Å": 4.48}, "structure": {"free_layer": {"layer_group_in_its_standard_setting": "p-4m2", "cell": {"a": 3.977, "b": 3.977, "gamma": 90.0}, "columns": ["element", "x", "y", "height_Å"], "atoms": [["Sr", 0.5, 0.0, -2.648], ["Sr", 0.0, 0.5, 2.648], ["Co", 0.0, 0.0, 0.0], ["Rh", 0.5, 0.5, 0.0], ["Si", 0.0, 0.5, -1.197], ["Si", 0.5, 0.0, 1.197]], "relaxed_in": "r²SCAN+rVV10"}, "bulk_crystal": {"cell": {"a": 3.977, "c": 8.906}, "sites": [["Sr", "2g", 0, 0.5, 0.3045], ["Co", "1a", 0, 0, 0], ["Rh", "1b", 0.5, 0.5, 0], ["Si", "2g", 0, 0.5, 0.8671]], "relaxed_in": "r²SCAN+rVV10", "starting_structure": "a calculated one from the Open Quantum Materials Database"}}, "ground_state": {"method": "r²SCAN+rVV10", "program": "dft", "energy_above_hull_meV_per_atom": 25, "magnetic_order": "none"}, "notes_on_the_results": {"notes": ["Those differ slightly, which adds to the error of any difference between the runs, and can by itself fail a check.", "The shortest contact between the crystal's layers is Sr–Sr, which may be partly a chemical bond, unlike those in the van der Waals crystals of our tests."]}, "run_times": {"this_property": ["r²SCAN+rVV10 single point (6 atoms, 1,568 k-points): 29 s on 4 vCPUs (AMD EPYC).", "r²SCAN+rVV10 single point (6 atoms, 1,568 k-points): 25 s on 16 vCPUs (AMD EPYC).", "r²SCAN+rVV10 single point, 4 runs (6 atoms, 196 k-points, cell with vacuum): from 22 s to 2.6 min (spin-polarised) on 4 vCPUs (AMD EPYC), summing to 5.4 min.", "r²SCAN+rVV10 relaxation in a fixed cell, 2 runs (6 atoms, 196 k-points, cell with vacuum): 26 s (3 steps) and 31 s (4 steps) on 16 vCPUs (AMD EPYC).", "r²SCAN+rVV10 single point with band energies (6 atoms, 196 k-points, bands at 96 k-points, cell with vacuum): 18 s on 16 vCPUs (AMD EPYC).", "Together these used 50 vCPU-minutes."]}}